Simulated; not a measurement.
{"material": "amorphous Mg₀.₇Ga₀.₃O₁.₁₅ on 4H-SiC", "family": "amorphous insulators on GaN and silicon carbide", "design": {"channel": "4H-SiC", "host": "Mg", "guest": "Ga", "share": 0.3, "nitrogen": 0}, "what": "one cell of amorphous Mg₀.₇Ga₀.₃O₁.₁₅", "formula": "Ga18Mg42O69", "method": "Quenched from the melt with the learned potential PET-MAD, which also gave the vibrations, and relaxed with its cell in r²SCAN (our DFT code). The gap with vibrations is from one snapshot, so its difference from the gap at rest is noisy. A gap is at Γ. It passes over one filled level for every 20 anions, and up to as many empty ones that are spread over fewer than ten atoms. The optical permittivity is from r²SCAN in VASP.", "check_against_measurements": {"summary": "Barriers for holes were compared with 18 photoemission values from three groups, mostly of simple oxides on GaN. A change of insulator within one group's values was 0.63 eV off, against 1.03 eV for predicting no change, but among the metal oxides alone it was hardly better than predicting no change. Barriers for electrons failed the same check (1.6 eV off, no better than no change), and oxynitrides, the interface's own dipole and the other properties are unchecked.", "properties": {"barrier for holes": {"bar": "missed, with an error in a change of 0.63 eV, where 0.5 was allowed and predicting no change gives 1.03", "least_change_taken_as_resolved": "0.65 eV"}}, "failed": {"barrier for electrons": "an error in a change of 1.63 eV, against a bar of 0.50 and 1.60 for predicting no change"}}, "known_limit": "Against 12 measured cases on GaN and SiC, ten of this method's conduction edges were within about 0.8 eV, as often high as low. MgO's was about 3 eV too low, and that of an oxide of Al and Ti 1.5 eV too high. So a change in the barrier for electrons between insulators was no better than predicting none.", "caveats": ["By our own rule, a cell is partly crystallised if its cations' strongest Bragg peak is over half a perfect crystal's. Glassy ones have 0.15 to 0.4 of it, and some lie between.", "The hybrid's gaps of these glasses can miss those of real films by about 2 eV either way. Silica's is 9.9 eV against a measured 8.9 (Afanas'ev and Stesmans, 2000), and MgO's barriers on GaN are 2.3 eV for holes and 0.1 for electrons, against a measured 1.2 and 2.8 (Supardan and colleagues, 2019)."], "quench_ps": 13.8, "partly_crystallised": false, "density_g_cm3": 3.624, "optical_permittivity_zz": 3.01, "gap_ev": {"r2scan": 3.003, "hse06": 4.057, "dielectric_dependent_pbe0": 5.579, "dielectric_dependent_pbe0_with_vibrations": 5.313}, "cations": {"Ga": {"anions_around": 4.222, "median_bond_angstrom": 1.867}, "Mg": {"anions_around": 4.548, "median_bond_angstrom": 2.018}}, "largest_force_left_ev_angstrom": 0.022, "structure_from_learned_potential": {"lattice_angstrom": [[11.574, 0.0, 0.0], [0.0, 11.574, 0.0], [0.0, 0.0, 11.574]], "sites_fractional": [["Mg", 0.3116, 0.2372, 0.3762], ["O", 0.2719, 0.8579, 0.4994], ["O", 0.9174, 0.8044, 0.2659], ["O", 0.1116, 0.4257, 0.5983], ["Ga", 0.5158, 0.4631, 0.9998], ["O", 0.13, 0.1354, 0.1385], ["O", 0.6276, 0.488, 0.3641], ["Mg", 0.5336, 0.338, 0.7285], ["O", 0.8673, 0.0893, 0.3145], ["Ga", 0.9028, 0.721, 0.5864], ["Mg", 0.4799, 0.9708, 0.2569], ["Mg", 0.1229, 0.5571, 0.6987], ["Mg", 0.0091, 0.1575, 0.7677], ["Mg", 0.8622, 0.6244, 0.0244], ["Ga", 0.124, 0.7584, 0.1213], ["Ga", 0.3068, 0.7051, 0.5108], ["O", 0.2609, 0.1699, 0.5362], ["O", 0.2613, 0.6786, 0.0998], ["Ga", 0.7598, 0.1435, 0.8799], ["Mg", 0.7746, 0.8537, 0.8237], ["O", 0.9618, 0.3325, 0.169], ["O", 0.2885, 0.2719, 0.2061], ["O", 0.1339, 0.3276, 0.9793], ["O", 0.1624, 0.459, 0.1768], ["Ga", 0.5542, 0.0588, 0.0265], ["Mg", 0.6179, 0.6217, 0.4593], ["O", 0.4552, 0.6351, 0.5089], ["Mg", 0.6768, 0.3298, 0.4023], ["O", 0.242, 0.2464, 0.7689], ["O", 0.0811, 0.071, 0.8936], ["O", 0.4748, 0.1675, 0.6464], ["Ga", 0.7296, 0.5378, 0.6529], ["O", 0.6933, 0.6706, 0.7305], ["O", 0.0069, 0.5434, 0.3719], ["Mg", 0.064, 0.7047, 0.3712], ["Mg", 0.2826, 0.7042, 0.8127], ["O", 0.2719, 0.6348, 0.6489], ["O", 0.5932, 0.4024, 0.1235], ["O", 0.3025, 0.3918, 0.4489], ["O", 0.9711, 0.6283, 0.7002], ["Ga", 0.9865, 0.7546, 0.7973], ["Mg", 0.7695, 0.2706, 0.632], ["O", 0.1481, 0.808, 0.2678], ["O", 0.9136, 0.1945, 0.6359], ["O", 0.3793, 0.4187, 0.7126], ["O", 0.8167, 0.4205, 0.7003], ["Mg", 0.2744, 0.4044, 0.8538], ["O", 0.6722, 0.2385, 0.7736], ["Mg", 0.1759, 0.5477, 0.0238], ["O", 0.6943, 0.1382, 0.0263], ["O", 0.8917, 0.0177, 0.0726], ["O", 0.2886, 0.9964, 0.7538], ["Mg", 0.7606, 0.381, 0.8551], ["O", 0.5847, 0.9024, 0.6288], ["Mg", 0.6503, 0.8791, 0.4704], ["O", 0.3626, 0.4317, 0.0007], ["Mg", 0.8422, 0.5152, 0.3963], ["Mg", 0.3919, 0.9721, 0.8816], ["O", 0.8344, 0.4586, 0.9919], ["O", 0.4177, 0.5391, 0.2571], ["Mg", 0.6152, 0.7846, 0.0418], ["Mg", 0.5203, 0.1477, 0.4813], ["Mg", 0.1553, 0.4754, 0.4333], ["O", 0.8872, 0.2392, 0.8852], ["O", 0.8146, 0.5567, 0.2256], ["O", 0.8849, 0.8408, 0.695], ["Mg", 0.9755, 0.3359, 0.5578], ["Mg", 0.5776, 0.5529, 0.2108], ["O", 0.6202, 0.8094, 0.8779], ["O", 0.8395, 0.3585, 0.452], ["Mg", 0.5636, 0.2598, 0.2108], ["Mg", 0.7687, 0.4028, 0.1457], ["O", 0.0802, 0.881, 0.0315], ["Mg", 0.8015, 0.1269, 0.1593], ["O", 0.498, 0.2761, 0.371], ["Mg", 0.3294, 0.4313, 0.1691], ["Mg", 0.1343, 0.8848, 0.6036], ["O", 0.7882, 0.6233, 0.5213], ["Ga", 0.4321, 0.557, 0.6535], ["Mg", 0.3694, 0.8139, 0.0819], ["Ga", 0.0429, 0.041, 0.0463], ["O", 0.0107, 0.7957, 0.5004], ["O", 0.8897, 0.7648, 0.9207], ["O", 0.5926, 0.016, 0.3823], ["O", 0.8062, 0.9539, 0.4914], ["Mg", 0.312, 0.6721, 0.2654], ["O", 0.6825, 0.1896, 0.5108], ["O", 0.461, 0.6707, 0.7682], ["Ga", 0.1071, 0.1185, 0.5001], ["Mg", 0.9494, 0.9308, 0.3784], ["O", 0.326, 0.057, 0.3039], ["Ga", 0.2436, 0.9175, 0.3467], ["Mg", 0.2584, 0.341, 0.6069], ["O", 0.4841, 0.1269, 0.1525], ["O", 0.2207, 0.6314, 0.4019], ["Mg", 0.1759, 0.9247, 0.8759], ["Mg", 0.9633, 0.3449, 0.9875], ["O", 0.0599, 0.2519, 0.4265], ["Mg", 0.4526, 0.4504, 0.401], ["O", 0.5577, 0.6213, 0.0398], ["O", 0.5316, 0.0525, 0.873], ["O", 0.3736, 0.8342, 0.2603], ["O", 0.6607, 0.7487, 0.3543], ["O", 0.7635, 0.7517, 0.1017], ["O", 0.3101, 0.0692, 0.0018], ["O", 0.7699, 0.0213, 0.7797], ["O", 0.5962, 0.4512, 0.863], ["Ga", 0.3213, 0.1284, 0.6817], ["Ga", 0.5682, 0.7846, 0.7266], ["Ga", 0.3103, 0.1198, 0.1525], ["O", 0.1068, 0.9966, 0.3992], ["Mg", 0.2083, 0.1788, 0.9212], ["O", 0.0247, 0.633, 0.0863], ["O", 0.1312, 0.8047, 0.7657], ["Mg", 0.9029, 0.8514, 0.0817], ["O", 0.3193, 0.8301, 0.9228], ["O", 0.5843, 0.4736, 0.6114], ["O", 0.1922, 0.5561, 0.8564], ["O", 0.7335, 0.2637, 0.2473], ["O", 0.5217, 0.9111, 0.0925], ["Ga", 0.131, 0.3003, 0.1453], ["Ga", 0.7844, 0.721, 0.2573], ["O", 0.0598, 0.0353, 0.633], ["Mg", 0.5997, 0.0664, 0.7216], ["Ga", 0.7444, 0.0796, 0.4127], ["Mg", 0.5979, 0.6249, 0.8685], ["Mg", 0.8827, 0.0083, 0.6368], ["Mg", 0.9191, 0.2567, 0.3298], ["Mg", 0.0011, 0.5095, 0.2082]]}, "structure_after_r2scan": {"lattice_angstrom": [[11.834, -0.079, 0.134], [-0.079, 11.335, -0.162], [0.134, -0.162, 11.551]], "sites_fractional": [["Mg", 0.3187, 0.2285, 0.3714], ["O", 0.2695, 0.8607, 0.4973], ["O", 0.9036, 0.8195, 0.2463], ["O", 0.1171, 0.4203, 0.6023], ["Ga", 0.5109, 0.4716, 0.0045], ["O", 0.122, 0.1359, 0.1356], ["O", 0.6145, 0.4825, 0.3598], ["Mg", 0.5384, 0.342, 0.7264], ["O", 0.861, 0.0926, 0.3107], ["Ga", 0.9044, 0.7243, 0.584], ["Mg", 0.4738, 0.9661, 0.256], ["Mg", 0.1309, 0.5597, 0.6975], ["Mg", 0.0052, 0.1529, 0.7674], ["Mg", 0.8709, 0.6196, 0.0106], ["Ga", 0.1217, 0.7517, 0.1194], ["Ga", 0.3139, 0.7072, 0.5117], ["O", 0.2646, 0.1636, 0.5353], ["O", 0.2544, 0.6676, 0.0924], ["Ga", 0.7607, 0.1414, 0.8772], ["Mg", 0.7782, 0.8469, 0.8202], ["O", 0.9608, 0.3293, 0.1755], ["O", 0.2816, 0.2697, 0.2055], ["O", 0.1255, 0.3382, 0.9871], ["O", 0.1601, 0.4608, 0.1885], ["Ga", 0.5557, 0.0599, 0.0231], ["Mg", 0.6213, 0.6118, 0.4655], ["O", 0.459, 0.6365, 0.5078], ["Mg", 0.6763, 0.3309, 0.4019], ["O", 0.249, 0.2481, 0.7724], ["O", 0.0792, 0.0702, 0.8928], ["O", 0.4773, 0.1706, 0.6476], ["Ga", 0.7324, 0.5439, 0.6602], ["O", 0.6997, 0.6818, 0.7392], ["O", 0.0146, 0.5341, 0.381], ["Mg", 0.0792, 0.6933, 0.3903], ["Mg", 0.2848, 0.7045, 0.8187], ["O", 0.2802, 0.6417, 0.6527], ["O", 0.5911, 0.419, 0.1248], ["O", 0.3032, 0.3852, 0.4473], ["O", 0.9846, 0.6352, 0.6892], ["Ga", 0.9944, 0.7639, 0.7925], ["Mg", 0.7725, 0.273, 0.6286], ["O", 0.1473, 0.7881, 0.271], ["O", 0.9118, 0.1918, 0.6361], ["O", 0.3872, 0.4203, 0.7056], ["O", 0.8163, 0.4265, 0.7071], ["Mg", 0.2876, 0.4087, 0.8466], ["O", 0.6742, 0.2406, 0.7737], ["Mg", 0.1656, 0.5316, 0.0197], ["O", 0.6933, 0.1399, 0.0236], ["O", 0.883, 0.0186, 0.0625], ["O", 0.2939, 0.9913, 0.7445], ["Mg", 0.7564, 0.3821, 0.8597], ["O", 0.5827, 0.9034, 0.6258], ["Mg", 0.6476, 0.8734, 0.4647], ["O", 0.3642, 0.4245, 0.9973], ["Mg", 0.8555, 0.5157, 0.4081], ["Mg", 0.3896, 0.9755, 0.878], ["O", 0.8308, 0.4529, 0.9986], ["O", 0.4078, 0.5377, 0.2558], ["Mg", 0.6233, 0.7918, 0.0477], ["Mg", 0.5213, 0.146, 0.4809], ["Mg", 0.1578, 0.4596, 0.4299], ["O", 0.8883, 0.2354, 0.8842], ["O", 0.8268, 0.5523, 0.2437], ["O", 0.8943, 0.846, 0.696], ["Mg", 0.9788, 0.3357, 0.5618], ["Mg", 0.5639, 0.5707, 0.2215], ["O", 0.6234, 0.8194, 0.8846], ["O", 0.8389, 0.3563, 0.4586], ["Mg", 0.5599, 0.2682, 0.2079], ["Mg", 0.759, 0.4136, 0.1542], ["O", 0.0777, 0.881, 0.0404], ["Mg", 0.7963, 0.1305, 0.1571], ["O", 0.4937, 0.2687, 0.3696], ["Mg", 0.3222, 0.4294, 0.1642], ["Mg", 0.1791, 0.9125, 0.6414], ["O", 0.7867, 0.6245, 0.5259], ["Ga", 0.4365, 0.5634, 0.6524], ["Mg", 0.3865, 0.7805, 0.0744], ["Ga", 0.0322, 0.0434, 0.0453], ["O", 0.9881, 0.7964, 0.4782], ["O", 0.8947, 0.764, 0.9159], ["O", 0.5908, 0.011, 0.3783], ["O", 0.7997, 0.9531, 0.4881], ["Mg", 0.2957, 0.6653, 0.2624], ["O", 0.6789, 0.1915, 0.5105], ["O", 0.4669, 0.677, 0.77], ["Ga", 0.1119, 0.1161, 0.4947], ["Mg", 0.9483, 0.9273, 0.3715], ["O", 0.3238, 0.0521, 0.2936], ["Ga", 0.2391, 0.9124, 0.3415], ["Mg", 0.2622, 0.3404, 0.6047], ["O", 0.4749, 0.1393, 0.1384], ["O", 0.226, 0.6227, 0.4122], ["Mg", 0.1831, 0.9262, 0.9045], ["Mg", 0.9566, 0.3393, 0.9966], ["O", 0.0616, 0.2527, 0.4276], ["Mg", 0.4465, 0.4482, 0.3953], ["O", 0.5285, 0.6424, 0.0432], ["O", 0.5277, 0.055, 0.8702], ["O", 0.3699, 0.8244, 0.2558], ["O", 0.6582, 0.7352, 0.3471], ["O", 0.7614, 0.7287, 0.0946], ["O", 0.2953, 0.0691, 0.9923], ["O", 0.7658, 0.0175, 0.7739], ["O", 0.5964, 0.4601, 0.8682], ["Ga", 0.3269, 0.132, 0.6816], ["Ga", 0.5727, 0.7944, 0.7327], ["Ga", 0.3102, 0.1184, 0.1443], ["O", 0.1057, 0.9984, 0.3835], ["Mg", 0.1988, 0.1879, 0.9244], ["O", 0.0224, 0.6235, 0.0817], ["O", 0.1398, 0.8116, 0.7801], ["Mg", 0.8985, 0.8494, 0.0776], ["O", 0.3253, 0.8307, 0.9287], ["O", 0.5919, 0.4821, 0.6136], ["O", 0.1971, 0.5533, 0.8538], ["O", 0.7243, 0.2675, 0.2435], ["O", 0.5278, 0.9155, 0.0978], ["Ga", 0.125, 0.3, 0.1535], ["Ga", 0.7877, 0.7145, 0.2538], ["O", 0.0656, 0.0383, 0.6304], ["Mg", 0.6019, 0.0705, 0.7198], ["Ga", 0.7404, 0.0775, 0.4103], ["Mg", 0.5937, 0.635, 0.8727], ["Mg", 0.8836, 0.0072, 0.6291], ["Mg", 0.9235, 0.2555, 0.3338], ["Mg", 0.9986, 0.5099, 0.2137]]}, "run_times": ["r²SCAN and HSE06 on the channel's crystal in our DFT code (8 atoms): 8 s on 16 vCPUs (Intel Xeon).", "melt, quench and vibrations of the glass with PET-MAD, 6 runs (129 atoms): 2,548 to 2,621 s each on 4 vCPUs (AMD EPYC).", "r²SCAN relaxation of the glass in our DFT code, 6 runs (129 atoms): 105 to 604 s each on 16 vCPUs (AMD EPYC, Intel Xeon).", "levels of the glass in our DFT code, once with HSE06 and twice with dielectric-dependent PBE0, 6 runs (129 atoms): 422 to 652 s each on 16 vCPUs (AMD EPYC, Intel Xeon).", "melt and quench of the insulator on the channel with PET-MAD, 10 runs (296 atoms): 717 to 1,829 s each on 16 vCPUs (AMD EPYC, Intel Xeon).", "r²SCAN relaxation of the stack in our DFT code, 10 runs (392 atoms): 212 to 439 s each on 16 vCPUs (AMD EPYC, Intel Xeon)."]}